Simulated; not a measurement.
{"formula": "IrSb3", "space_group": "Im-3", "property": "the elastic constants, and the bulk, shear and Young's moduli, in a hybrid", "method": {"name": "small strains in a hybrid, starting from the crystal as relaxed in B3LYP", "program": "dft", "run_in": "B3LYP", "as_run": ["The DFT code strained the relaxed crystal in B3LYP. Its stresses aren't corrected for its coarse k-mesh, since r²SCAN's gap is so narrow that a strain may close it."], "in_general": "The crystal is strained slightly along each independent direction, in the hybrid that relaxed it and its own magnetic order. Each cell's atoms are relaxed on a coarse k-mesh, and r²SCAN's change of stress on a fine one corrects for that, except in a magnetic or correlated insulator, or where a strain nearly closes r²SCAN's gap. The moduli are Hill's means at 0 K. The DFT code relaxes the crystal and each strained cell's atoms, and gives the stresses. Our own scripts combine them and fit the constants."}, "caution": "Some of these results are doubtful; see the notes after them.", "values": {"bulk_modulus_in_GPa": 96, "shear_modulus_in_GPa": 66, "Young's_modulus_in_GPa": 162}, "structure": {"cell": {"a": 9.436}, "sites": [["Ir", "8c", 0.25, 0.25, 0.25], ["Sb", "24g", 0, 0.1526, 0.3401]], "relaxed_in": "B3LYP", "starting_structure": "a measured one from the Crystallography Open Database"}, "notes_on_the_results": {"notes": ["The DFT code strained the relaxed crystal in B3LYP. Its stresses aren't corrected for its coarse k-mesh, since r²SCAN's gap is so narrow that a strain may close it.", "Elastic constants in GPa (atoms relaxed under strains of about 1%): C₁₁ = 200, C₁₂ = 44.2, C₄₄ = 59.4.", "A polycrystal, by Hill's mean: bulk modulus 96.2 GPa, shear modulus 66.2 GPa, Young's modulus 162 GPa, Poisson's ratio 0.22."]}, "run_times": {"this_calculation": ["B3LYP relaxation in a fixed cell for the elastic constants, 3 runs (16 atoms, 3×3×3 k-mesh): from 38 s (1 step) to 81 s (4 steps) on 16 vCPUs, summing to 2.7 min."]}}